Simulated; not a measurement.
{"formula": "CaNiF4", "space_group": "C2/c", "property": "relaxed structure and formation energy", "method": {"name": "r²SCAN+U (U = 2.4 eV on Ni)", "program": "dft", "known_error": "On oxides and halides with a U in our tests, it missed measured formation enthalpies by 0.03 eV per atom and volumes by 1% on average. Its competing phases and elements may have used any of our builds. Put on one zero, their energies agreed within 0.13 meV per atom in nine of ten, but about one magnetic run in fifty ended in another state."}, "notes": ["A learned potential took the relaxation's first steps, and DFT finished it. No distortion of lower symmetry was looked for, except any that an order of spins or orbitals brings, so the crystal may be unstable against one.", "The hull is built from a list of measured and predicted phases of these elements, in the same method. Most of those were relaxed by a learned potential and then loosely by DFT, which in a few left the potential's cell as it was.", "The energies of the metals with a U, and of O₂, F₂ and Cl₂, each have a shift that is fitted to measured formation enthalpies.", "In our tests on fluorides of Cr and Co, the method favoured the metal's higher valence by about 0.2 eV per metal atom, which bears on the energy above the hull.", "A label such as F1 counts that element's sites, in the structure's order.", "The formation energy is relative to fcc Ca, Ni's fitted energy and F₂'s fitted energy.", "In our tests on five chlorides and bromides, the gap in r²SCAN with a U was up to 1.5 eV too narrow. We have tested no fluoride, whose gap may be several eV too narrow.", "r²SCAN+U can choose the wrong magnetic order, or give one to a crystal that really has none."], "caution": "Some of these results are doubtful; see the notes after them.", "values": {"formation_energy_eV_per_atom": -3.235, "energy_above_hull_meV_per_atom": 48, "band_gap_eV": 5.0, "gap_is_direct": false, "least_direct_gap_eV": 5.07, "density_g_per_cm3": 3.9, "volume_Å3_per_atom": 12.41, "magnetic_order": "ferromagnetic", "kind_of_order_is_decided_in_this_method": false, "net_moment_μB_per_formula_unit": 2.0, "dimensions_of_bonding": 3, "is_polar": false, "nearest_neighbours_Å": {"Ni–F": 1.96, "Ca–F": 2.25}, "neighbours": {"Ca": "8 F at 2.25 to 2.57 Å", "Ni": "6 F (2 at 1.96, 2 at 2.04 and 2 at 2.10 Å)", "F1": "1 Ni at 1.96 Å and 2 Ca at 2.25 and 2.31 Å", "F2": "2 Ni at 2.04 and 2.10 Å (98° apart) and 2 Ca at 2.34 and 2.57 Å"}, "shortest_distances_of_other_pairs_Å": {"Ni–Ni": 3.12, "Ca–Ni": 3.49, "Ca–Ca": 3.63}, "lowest_mixture_of_other_formulas": [{"formula": "CaF2", "space_group": "Fm-3m", "share_of_atoms": 0.5, "formation_energy_eV_per_atom": -4.259, "structure_is_from": "the Materials Project"}, {"formula": "NiF2", "space_group": "P4_2/mnm", "share_of_atoms": 0.5, "formation_energy_eV_per_atom": -2.309, "structure_is_from": "the Materials Project"}], "energy_above_that_mixture_meV_per_atom": 48}, "structure": {"cell": {"a": 6.873, "b": 10.827, "c": 5.104, "beta": 128.38}, "sites": [["Ca", "4e", 0, 0.1396, 0.25], ["Ni", "4e", 0, 0.5827, 0.25], ["F", "8f", 0.1509, 0.2921, 0.6506], ["F", "8f", 0.2405, 0.4663, 0.242]], "relaxed_in": "r²SCAN+U (U = 2.4 eV on Ni)", "before_relaxation": {"source": "a calculated one from the Alexandria database", "space_group": "C2/c", "cell": {"a": 6.963, "b": 10.989, "c": 5.16, "beta": 128.64}, "sites": [["Ca", "4e", 0, 0.1403, 0.25], ["Ni", "4e", 0, 0.5836, 0.25], ["F", "8f", 0.1514, 0.2924, 0.6507], ["F", "8f", 0.24, 0.4668, 0.2428]]}}, "notes_on_the_results": {"notes": ["Another state ties with parallel spins, which are shown by convention.", "Through its 8 F, Ca shares edges with 4 Ca and 4 Ni, and corners with 4 Ni. Through its 6 F, Ni shares edges with 4 Ca and 2 Ni, and corners with 4 Ca.", "Another structure of this formula, one built by analogy with a form of BaNiF₄, in space group Cmc2_1, lies 20 meV per atom above the crystal.", "The magnetic order is undecided, since the lowest states are too close to rank with confidence.", "Occupations of the d shells' natural orbitals, out of 1 for each spin, with U = 2.4 eV on Ni: Ni, majority 1.00 × 5 and minority 1.00 × 3, 0.10, 0.09.", "The band gap is indirect, from the zone-boundary point k = (0, 1, 0) to a point near k = (0.1, 0.06, −0.49). Both edges of the gap belong to the minority spin. The least direct gap within one spin lies at a point near k = (0.17, 0.22, 0.27). Here k is in the reciprocal axes of the conventional cell."]}, "run_times": {"relaxation_and_ground_state": ["The learned potential PET-OMat, first guess at the structure, which DFT may not use (12 atoms): 9 s on 4 vCPUs (AMD EPYC).", "r²SCAN+U single point, 8 runs (12 atoms): from 7 s (75 k-points, light settings) to 14 s (90 k-points, spin-polarised, light settings) on 4 vCPUs (AMD EPYC), summing to 97 s.", "r²SCAN+U single point, 11 runs (spin-polarised): from 5 s (24 atoms, 48 k-points, light settings) to 18 s (24 atoms, 140 k-points) on 16 vCPUs (AMD EPYC), summing to 1.7 min.", "r²SCAN+U relaxation (12 atoms, 75 k-points, spin-polarised, 5 steps): 8 s on 16 vCPUs (AMD EPYC).", "r²SCAN+U single point with band energies, 2 runs (12 atoms, 280 k-points, spin-polarised): 12 s (bands at 35 k-points) and 18 s (bands at 131 k-points) on 16 vCPUs (AMD EPYC).", "Together these used 45 vCPU-minutes."]}}